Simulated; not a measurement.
{"formula": "Bi2CuInSe5", "space_group": "Cmc2_1", "property": "spin–orbit splittings at the band edges", "method": {"name": "r²SCAN with spin–orbit coupling", "program": "dft", "known_error": "In our tests on 11 semiconductors with no atom heavier than tellurium, r²SCAN's split-off energies were typically 5% under the measured ones (in Carrier and Wei, arXiv:cond-mat/0403409), while its gaps are usually too narrow, and its spin splittings have had only one test against measurement (Sakano et al., arXiv:1205.3005)."}, "notes": ["The bands, and so the gap, were made self-consistent with spin–orbit coupling, with no atom moved.", "The remaining notes are on the crystal's structure and ground state.", "The ground state's band edges weren't searched for again with spin–orbit coupling, so its gap with that may be too wide. The ground state's two gaps alone don't show whether spin–orbit coupling has inverted the bands.", "r²SCAN+rVV10 puts Cu's and Ag's filled d levels too high, so such a compound's gap is typically 0.6 to 1.1 eV too narrow, and can close.", "With spin–orbit coupling a gap in r²SCAN+rVV10 is usually too narrow, unless the bands are inverted, so it needn't be nearer the real one than the gap without."], "caution": "Some of these results are doubtful; see the notes after them.", "values": {"r²SCAN_gap_without_the_coupling_eV": 0.37, "r²SCAN_gap_with_the_coupling_eV": 0.16, "valence_top_at": "Γ", "conduction_bottom_at": "Γ", "valence_spin_splitting_meV": 0, "valence_spin_splitting_coefficient_α_eV_Å": "under 0.05", "conduction_spin_splitting_meV": 0, "conduction_spin_splitting_coefficient_α_eV_Å": 0.23}, "structure": {"cell": {"a": 3.957, "b": 18.313, "c": 12.565}, "sites": [["Bi", "4a", 0, 0.0985, 0], ["Bi", "4a", 0, 0.106, 0.4041], ["Cu", "4a", 0, 0.4309, 0.1984], ["In", "4a", 0, 0.2224, 0.6492], ["Se", "4a", 0, 0.0398, 0.6006], ["Se", "4a", 0, 0.2843, 0.9881], ["Se", "4a", 0, 0.3111, 0.2813], ["Se", "4a", 0, 0.368, 0.6523], ["Se", "4a", 0, 0.4953, 0.3636]], "relaxed_in": "r²SCAN+rVV10", "starting_structure": "a calculated one from the Alexandria database"}, "ground_state": {"method": "r²SCAN+rVV10", "program": "dft", "energy_above_hull_meV_per_atom": 69, "magnetic_order": "none"}, "notes_on_the_results": {"notes": ["In so narrow a gap the coupling may have inverted the bands, which this calculation doesn't check.", "r²SCAN's gap with the coupling, 0.16 eV, is well under HSE06's with spin–orbit coupling, 0.59, which can make the spin splittings many times too large.", "Without the coupling, neither edge is a threefold level that lies clear of the other bands, so no split-off energy is given.", "Spins at the valence edge: the band's two branches lie within 1 meV of each other. Near Γ they have no splitting that is linear in k, or one with a coefficient under 0.05 eV Å. The fit gives about 0.005, which is too small to be resolved here.", "Spins at the conduction edge: the band's two branches lie within 1 meV of each other. Near Γ they part by 2αk, with a linear coefficient α of 0.23 eV Å along [1 0 0], 0.18 along [0 1 0], and next to nothing at right angles to both. The spins turn the opposite way to k as k goes round the point, in Dresselhaus's pattern. Their component along any one axis makes up at most 62% of their squared length, with each direction of k weighted by its splitting squared. Rashba's pattern makes up 1% of the spins' squared length, with the same weights."]}, "run_times": {"this_property": ["r²SCAN single point, 2 runs (18 atoms): 27 s (20 k-points) and 76 s (80 k-points) on 4 vCPUs (Intel Xeon).", "r²SCAN single point with band energies (18 atoms, 80 k-points, bands at 69 k-points): 43 s on 16 vCPUs (Intel Xeon).", "r²SCAN single point with band energies (18 atoms, 80 k-points, bands at 4 k-points): 49 s on 4 vCPUs (Intel Xeon).", "r²SCAN+SOC single point with band energies (18 atoms, 40 k-points, with a search for the band edges over many further k-points): 3.9 min on 16 vCPUs (Intel Xeon).", "Together these used 83 vCPU-minutes."]}}